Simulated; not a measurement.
{"formula": "Co3In2S2", "space_group": "R-3m", "property": "surface energy and work function", "of": {"face": "(1 0 -1 1)", "termination": "half a plane of CoIn, with S at 0.98 Å beneath it as cut"}, "method": {"name": "r²SCAN on a slab", "program": "dft", "known_error": "In our r²SCAN tests on four faces of Fe and Ni, work functions were 0.25 to 1.0 eV too low, and Fe's mean surface energy matched measurement; other magnets' are untested."}, "notes": ["The slab was started in the crystal's magnetic order, and no other was tried at the face.", "The surface stress is rough: in our test on one face of a metal, it went from 0.8 to 1.9 N/m with the mesh and the thickness.", "The moments are sizes, for each element's outermost atoms, however deep those lie. Each is within a sphere whose radius is about 0.4 of its atom's shortest bond, so a change in that bond at the face changes the value by that alone.", "The cut leaves half of one plane on each side, and a face that ends in a whole plane can have very different values.", "The cut breaks 11.7 Co–In (2.64 to 2.75 Å), 11.7 In–S (3.04 to 3.16 Å), 7.8 Co–Co (2.64 to 2.66 Å) and 3.9 Co–S (2.16 Å) bonds per nm², for the two new faces together.", "The slab is bare and stoichiometric. A learned potential (PET-OMat) chose its cut and starting positions, from which r²SCAN relaxed it. A reconstruction may have been missed, and no other thickness was tried.", "The remaining notes are on the crystal's structure and ground state.", "r²SCAN can give a metal moments that are too large, or that the real one lacks, and can choose the wrong order.", "r²SCAN puts the magnetic metals Cr, Fe and Co too low in energy beside many of their compounds, so this crystal's energy above the hull may be too high."], "caution": "Some of these results are doubtful; see the notes after them.", "structure": {"cell": {"a": 5.302, "c": 13.696}, "sites": [["Co", "9d", 0.5, 0, 0.5], ["In", "3a", 0, 0, 0], ["In", "3b", 0, 0, 0.5], ["S", "6c", 0, 0, 0.2779]], "relaxed_in": "r²SCAN", "starting_structure": "a measured one from the Crystallography Open Database", "slab": {"atoms": 42, "thickness_A": 13.1, "surface_cell": {"a": 5.31, "b": 9.62, "gamma": 89.8}}}, "values": {"surface_energy_J_per_m2": 1.12, "work_function_eV": 4.46, "tensile_surface_stress_averaged_over_directions_N_per_m": 0.6, "outer_atoms_move_out_from_slab_middle_A": {"Co": -0.18, "In": -0.09}, "moment_within_spheres_of_topmost_atoms_μB": {"Co": 1.59}, "their_moment_within_spheres_in_the_crystal_μB": {"Co": 0.96}}, "ground_state": {"method": "r²SCAN", "program": "dft", "energy_above_hull_meV_per_atom": 74, "magnetic_order": "antiferromagnetic"}, "notes_on_the_results": {"notes": ["Those differ slightly, which adds to the error of any difference between the runs, and can by itself fail a check.", "Another cut of this face gives 1.2 J/m², as the mean of its two sides.", "The remaining notes are on the crystal's structure and ground state.", "In its magnetic order, a distortion strains the crystal by up to 0.6% and shifts atoms by up to 0.03 Å, which is averaged out in the structure that is given.", "The ground state's bands, in r²SCAN, touch or overlap only slightly, and that functional can close a real gap."]}, "run_times": {"this_property": ["The learned potential PET-OMat, first guess at the structure, which DFT may not use (14 atoms): 10 s on 4 vCPUs (Intel Xeon).", "The learned potential PET-OMat, screening and relaxations of candidate slabs, 4 runs: from 67 s (at most 110 atoms, 1 face) to 4.3 min (at most 96 atoms, 11 faces) on 16 vCPUs, summing to 7.8 min.", "r²SCAN relaxation in a fixed cell, with its SCF unconverged (28 atoms, 49 k-points, spin-polarised, cell with vacuum): 9.3 min on 16 vCPUs (AMD EPYC).", "r²SCAN relaxation in a fixed cell (28 atoms, 49 k-points, spin-polarised, cell with vacuum, 6 steps): 29 min on 32 vCPUs (AMD EPYC).", "r²SCAN single point, 9 runs (spin-polarised): from 2.2 min (14 atoms, 990 k-points) to 10 min (28 atoms, 528 k-points) on 16 vCPUs, summing to 50 min.", "r²SCAN relaxation in a fixed cell, 4 runs (28 k-points, spin-polarised, cell with vacuum): from 4.0 min (42 atoms, 5 steps) to 7.0 min (56 atoms, 5 steps) on 16 vCPUs (AMD EPYC), summing to 21 min.", "Together these used 39 vCPU-hours.", "These runs were for 5 cuts of its faces together."]}}